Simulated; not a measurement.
{"formula": "Tl2Ti2O7", "space_group": "C2/m", "property": "relaxed structure and formation energy", "method": {"name": "r²SCAN", "program": "our DFT code", "known_error": "On oxides and halides in our tests, it missed measured formation enthalpies by 0.07 eV per atom and volumes by 1% on average. Its competing phases and elements may have used any of our builds. Put on one zero, their energies agreed within 0.13 meV per atom in nine of ten, but about one magnetic run in fifty ended in another state."}, "notes": ["A learned potential took the relaxation's first steps, and DFT finished it. No distortion of lower symmetry was looked for, except any that an order of spins or orbitals brings, so the crystal may be unstable against one.", "The values with spin–orbit coupling rest on a further run, with no atom moved. All the others leave it out. In our tests on six compounds, our DFT code and VASP differed by 0.01 eV per atom on average in the coupling's effect on the formation energy.", "The hull is built from a list of measured and predicted phases of these elements, in the same method. Most of those were relaxed by a learned potential and then loosely by DFT, which in a few left the potential's cell as it was.", "In our tests the cohesive energies of 22 transition metals missed by 0.4 eV per atom on average, and a compound carries its elements' errors in proportion.", "Without spin–orbit coupling, which lowers free atoms of Tl, Pb, Bi and Po, the cohesive energy is too high.", "A label such as O1 counts that element's sites, in the structure's order.", "The formation energy is relative to hcp Tl, ω-Ti (lower in r²SCAN than its usual form) and O₂ molecules.", "Our list of phases has no other structure of this formula, so none was compared.", "The gap in r²SCAN is typically 20 to 30% too narrow, by our tests."], "values": {"formation_energy_eV_per_atom": -2.117, "energy_above_hull_meV_per_atom": 61, "cohesive_energy_eV_per_atom": 5.16, "band_gap_eV": 2.19, "gap_is_direct": false, "least_direct_gap_eV": 2.25, "density_g_per_cm3": 6.37, "volume_Å3_per_atom": 14.6, "magnetic_order": "none", "formation_energy_with_spin_orbit_eV_per_atom": -2.098, "band_gap_with_spin_orbit_eV": 2.19, "least_direct_gap_with_spin_orbit_eV": 2.26, "dimensions_of_bonding": 3, "is_polar": false, "nearest_neighbours_Å": {"Ti–O": 1.81, "Tl–O": 2.2}, "neighbours": {"Tl": "6 O (2 at 2.20, 2 at 2.28 and 2 at 2.31 Å)", "Ti": "5 O (4 at 1.81 to 1.86 and 1 at 2.37 Å) [distorted TiO₅ trigonal bipyramid]", "O1": "2 Ti at 1.81 Å (180° apart)", "O2": "2 Ti at 1.86 and 2.37 Å and 2 Tl at 2.31 Å", "O3": "1 Ti at 1.84 Å and 2 Tl at 2.20 and 2.28 Å"}, "shortest_distances_of_other_pairs_Å": {"Ti–Ti": 3.33, "Tl–Ti": 3.45, "Tl–Tl": 3.51}, "lowest_mixture_of_other_formulas": [{"formula": "Tl2TiO5", "space_group": "Pnma", "share_of_atoms": 0.727, "formation_energy_eV_per_atom": -1.748, "structure_is_from": "Alexandria"}, {"formula": "TiO2", "space_group": "I4_1/amd", "share_of_atoms": 0.273, "formation_energy_eV_per_atom": -3.326, "structure_is_from": "the Materials Project"}], "energy_above_that_mixture_meV_per_atom": 61}, "structure": {"cell": {"a": 6.656, "b": 9.317, "c": 5.272, "beta": 100.8}, "sites": [["Tl", "4g", 0, 0.309, 0], ["Ti", "4i", 0.2473, 0, 0.4038], ["O", "2c", 0, 0, 0.5], ["O", "4i", 0.4282, 0, 0.7189], ["O", "8j", 0.2345, 0.1658, 0.2134]], "relaxed_in": "r²SCAN", "before_relaxation": {"source": "a calculated one, made by putting other elements into a structure from the Materials Project or the Crystallography Open Database and relaxing it with the learned potential PET-OMat", "space_group": "C2/m", "cell": {"a": 6.706, "b": 9.458, "c": 5.337, "beta": 100.47}, "sites": [["Tl", "4g", 0, 0.3092, 0], ["Ti", "4i", 0.248, 0, 0.4036], ["O", "2c", 0, 0, 0.5], ["O", "4i", 0.4274, 0, 0.7174], ["O", "8j", 0.2349, 0.1654, 0.2146]]}}, "notes_on_the_results": {"notes": ["Through its 6 O, Tl shares edges with 3 Tl and 2 Ti, and corners with 4 Ti. Through its 5 O, Ti shares edges with 2 Tl and 1 Ti, and corners with 4 Tl and 1 Ti (Ti–O–Ti 180°).", "The TiO₂ in the mixture lies 14 meV per atom below its usual form, which is in space group P4_2/mnm (COD 9001681).", "No moments survive from a start with parallel spins.", "The band gap is indirect, from the zone-boundary point k = (0, 1, 0) to Γ. The least direct gap lies at Γ. Here k is in the reciprocal axes of the conventional cell."]}, "run_times": {"relaxation_and_ground_state": ["The learned potential PET-MAD, first guess at the structure, which DFT may not use (11 atoms): 16 s on 4 vCPUs (AMD EPYC).", "Our DFT code, r²SCAN single point, 3 runs (11 atoms): from 4 s (36 k-points) to 22 s (64 k-points, spin-polarised) on 4 vCPUs, summing to 40 s.", "Our DFT code, r²SCAN relaxation (11 atoms, 64 k-points, 7 steps): 14 s on 4 vCPUs (Intel Xeon).", "Our DFT code, r²SCAN single point with band energies, 2 runs (11 atoms, 64 k-points): 10 s (bands at 125 k-points) and 14 s (bands at 20 k-points) on 4 vCPUs.", "Our DFT code, r²SCAN+SOC single point with band energies (11 atoms, 36 k-points, bands at 11 k-points): 10 s on 4 vCPUs (AMD EPYC 9R45).", "Together these used 6.9 vCPU-minutes."]}}